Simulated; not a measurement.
{"formula": "SrCa3Ni", "space_group": "P-1", "property": "magnetic ground state among collinear orders", "method": {"name": "r²SCAN+rVV10", "program": "dft", "known_error": "On metals of V to Ni other than oxides and halides in our tests, it told rightly whether a magnet has a net moment or is an antiferromagnet in 82 of 96, made strong magnets' net moments 14% too large on average, and gave moments to 13 of 22 that have no magnetic order. Its competing phases and elements may have used any of our builds. Put on one zero, their energies agreed within 0.13 meV per atom in nine of ten, but about one magnetic run in fifty ended in another state."}, "notes": ["The moments are spins alone, and a site's is that within a sphere whose radius is about 0.4 of its atom's shortest bond.", "The polarisation is averaged over about 0.1 eV."], "caution": "Some of these results are doubtful; see the notes after them.", "structure": {"cell": {"a": 6.704, "b": 7.147, "c": 7.811, "alpha": 100.65, "beta": 101.85, "gamma": 93.67}, "sites": [["Sr", "2i", 0.231, 0.0982, 0.3646], ["Ca", "2i", 0.2126, 0.5772, 0.1785], ["Ca", "2i", 0.2475, 0.6247, 0.7001], ["Ca", "2i", 0.3079, 0.1482, 0.8919], ["Ni", "2i", 0.0484, 0.8446, 0.9652]], "relaxed_in": "r²SCAN+rVV10", "starting_structure": "a calculated one from the Alexandria database"}, "values": {"magnetic_order": "ferromagnetic", "kind_of_order_is_decided_in_this_method": false, "net_moment_μB_per_formula_unit": 0.18, "magnetisation_T": 0.012, "site_moments_μB": {"Ni": 0.06}, "spin_polarisation_at_fermi_level_percent": 5, "list_of_orders": [{"order": "parallel spins", "energy_meV_per_magnetic_atom": -3.1}, {"order": "no moments", "energy_meV_per_magnetic_atom": 0}]}, "ground_state": {"method": "r²SCAN+rVV10", "program": "dft", "energy_above_hull_meV_per_atom": 43}, "notes_on_the_results": {"notes": ["By their coarse meshes of k-points, the list's energies can be several meV off.", "The magnetic order is undecided, since the lowest states are too close to rank with confidence. The values are for one of them. DFT often gives a metal weak moments that the real one lacks, so this one's may not be real.", "No state is clearly lower than this one, of those found from eight collinear starts. The list's distances and energies, per Ni, are from rougher runs with fewer k-points, on the structure relaxed from parallel spins. With the two compared states relaxed and with the full k-points, the best other state lies 1.9 meV per Ni higher. One rougher run, whose opposed spins are slight within the atomic spheres, ended 1.1 meV per Ni above parallel spins, and isn't counted among the other states."]}}